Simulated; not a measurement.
{"formula": "CrAm6Si2S14", "space_group": "P3", "property": "relaxed structure and formation energy", "method": {"name": "r²SCAN", "program": "dft", "known_error": "On compounds of Pa to Cm in our tests, with or without rVV10, it missed over 50 measured formation enthalpies by 0.07 to 0.08 eV per atom and 147 volumes by 2.2% on average."}, "notes": ["DFT took every step of the relaxation. No distortion of lower symmetry was looked for, except any that an order of spins or orbitals brings, so the crystal may be unstable against one.", "The values with spin–orbit coupling rest on a further run, with no atom moved and the spins started along c. All the others leave it out. With Pa to Cm we haven't tested the coupling's effect on the formation energy against measurement, and it can differ much between functionals and between programs.", "The hull is built from a list of measured and predicted phases of these elements, in the same method. Most of those were relaxed by a learned potential and then loosely by DFT, which in a few left the potential's cell as it was.", "In our tests the cohesive energies of 22 transition metals missed by 0.4 eV per atom on average, and a compound carries its elements' errors in proportion.", "In our tests the cohesive energies of Th to Cm missed by up to 1 eV per atom.", "The density takes Am's mass number as 243.", "The states at the Fermi level are averaged over about 0.1 eV.", "A label such as Am1 counts that element's sites, in the structure's order.", "Our list of phases has no other structure of this formula, so none was compared.", "Nearly all the compounds of Am from which the hull is built are copies of like elements' compounds, so a missing competing phase is likelier than usual.", "A partly filled 5f shell has several states in r²SCAN, and a calculation can end in one that is up to 0.1 eV per atom above the lowest, with another gap and another ranking of the magnetic orders. In our tests against measurement, r²SCAN bound trivalent americium too weakly, by about 0.8 eV for each Am atom, and tetravalent by 0.4. So it can make americium divalent where it really isn't.", "The moments on americium are the spins alone, without the orbital moment. In trivalent americium, the usual kind, the orbital moment cancels the spin, so americium may really have no moment.", "Americium has no stable isotope, so this crystal is radioactive.", "r²SCAN puts the filled 5f levels of americium too high and the empty ones too low, which can close a gap, and then makes its magnetic order unreliable.", "Without a U, r²SCAN can turn an insulating sulfide or selenide with moments into a metal, as r²SCAN did GaV₄S₈ in our tests, though most such metals had no gap in HSE06 either.", "r²SCAN can give a metal moments that are too large, or that the real one lacks, and can choose the wrong order."], "caution": "Some of these results are doubtful; see the notes after them.", "structure": {"cell": {"a": 10.047, "c": 5.756}, "sites": [["Cr", "1a", 0, 0, 0.0002], ["Am", "3d", 0.1277, 0.356, 0.7336], ["Am", "3d", 0.3598, 0.2371, 0.2273], ["Si", "1b", "1/3", "2/3", 0.147], ["Si", "1c", "2/3", "1/3", 0.6478], ["S", "1b", "1/3", "2/3", 0.5096], ["S", "1c", "2/3", "1/3", 0.0121], ["S", "3d", 0.0793, 0.2345, 0.2278], ["S", "3d", 0.1099, 0.5836, 1.0037], ["S", "3d", 0.2345, 0.1498, 0.7672], ["S", "3d", 0.5199, 0.1101, 0.5083]], "relaxed_in": "r²SCAN", "before_relaxation": {"source": "a guess, made by putting other elements into another crystal's structure, with its cell estimated from like compounds, by learned potentials and a fit to DFT's volumes", "space_group": "P3", "cell": {"a": 10.083, "c": 5.669}, "sites": [["Cr", "1a", 0, 0, 0], ["Am", "3d", 0.124, 0.3561, 0.7333], ["Am", "3d", 0.3576, 0.2337, 0.2329], ["Si", "1b", "1/3", "2/3", 0.1437], ["Si", "1c", "2/3", "1/3", 0.6503], ["S", "1b", "1/3", "2/3", 0.5147], ["S", "1c", "2/3", "1/3", 0.0212], ["S", "3d", 0.0808, 0.2394, 0.228], ["S", "3d", 0.1097, 0.5881, 0.9989], ["S", "3d", 0.238, 0.1541, 0.7656], ["S", "3d", 0.5199, 0.1099, 0.5048]]}}, "values": {"formation_energy_eV_per_atom": -1.647, "energy_above_hull_meV_per_atom": 0, "cohesive_energy_eV_per_atom": 4.6, "band_gap_eV": 0.0, "states_at_fermi_level_per_eV_per_atom": 0.46, "unenhanced_sommerfeld_coefficient_mJ_per_K2_per_mol_of_atoms": 1.09, "density_g_per_cm3": 6.65, "volume_Å3_per_atom": 21.87, "magnetic_order": "ferrimagnetic", "kind_of_order_is_decided_in_this_method": false, "net_moment_μB_per_formula_unit": 34.0, "formation_energy_with_spin_orbit_eV_per_atom": -1.677, "band_gap_with_spin_orbit_eV": 0.0, "states_at_fermi_level_with_spin_orbit_per_eV_per_atom": 0.63, "dimensions_of_bonding": 3, "is_polar": true, "nearest_neighbours_Å": {"Si–S": 2.09, "Cr–S": 2.45, "Am–S": 2.76}, "neighbours": {"Cr": "6 S (3 at 2.45 and 3 at 2.46 Å) [CrS₆ octahedron, angles 85 to 94°]", "Am1 and Am2": "8 S at 2.76 to 3.30 Å", "Si1 and Si2": "4 S at 2.09 to 2.13 Å [SiS₄ tetrahedron, angles 106 to 113°]", "S1, S2, S4 and S6": "1 Si at 2.09 to 2.13 Å and 3 Am at 2.84 to 3.04 Å", "S3": "1 Cr at 2.45 Å and 4 Am at 2.79 to 3.10 Å", "S5": "1 Cr at 2.46 Å and 4 Am (3 at 2.76 to 2.87 and 1 at 3.30 Å)"}, "shortest_distances_of_other_pairs_Å": {"Cr–Am": 3.44, "Am–Si": 3.64}, "lowest_mixture_of_other_formulas": [{"formula": "Am3S4", "space_group": "I-43d", "share_of_atoms": 0.519, "formation_energy_eV_per_atom": -2.149, "structure_is_by_analogy": true}, {"formula": "SiS2", "space_group": "Ibam", "share_of_atoms": 0.261, "formation_energy_eV_per_atom": -0.759, "structure_is_from": "the Materials Project"}, {"formula": "Am10S19", "space_group": "P4_2/n", "share_of_atoms": 0.111, "formation_energy_eV_per_atom": -1.735, "structure_is_by_analogy": true}, {"formula": "Cr2S3", "space_group": "R-3", "share_of_atoms": 0.109, "formation_energy_eV_per_atom": -1.044, "structure_is_from": "the Materials Project"}], "energy_above_that_mixture_meV_per_atom": -27}, "notes_on_the_results": {"notes": ["Through its 6 S, Cr shares faces with 6 Am, and corners with 6 Am. Through its 8 S, each Am shares faces with 1 Cr and 2 Am, edges with 4 Am and 1 Si, and corners with 1 Cr, 6 Am and 2 Si. Through its 4 S, each Si shares edges with 3 Am, and corners with 6 Am.", "The formation energy is relative to antiferromagnetic bcc Cr, distorted double hcp Am (antiferromagnetic in r²SCAN, unlike the real metal), diamond Si and orthorhombic S₈.", "The relaxed crystal is itself among the listed phases, one built by analogy with a form of La₆CrSi₂S₁₄.", "The magnetic order is undecided, since the lowest states are too close to rank with confidence.", "The Cr ions lie on a symmetry axis and, by a rough count from the net moment, may have their d level partly filled, and no run started from a Jahn–Teller distortion that alternates from ion to ion. So r²SCAN could have missed a gap that needs such a distortion, or an order of the orbitals or charges.", "Spin–orbit coupling's change in the states at the Fermi level is so large that it may come from a sharp peak in the density of states, and is then unreliable."]}, "run_times": {"relaxation_and_ground_state": ["r²SCAN single point (23 atoms, 24 k-points, spin-polarised): 5.3 min on 4 vCPUs (Intel Xeon).", "r²SCAN single point, 36 runs (spin-polarised): from 32 s to 15 min (both of those: 23 atoms, 72 k-points, light settings) on 16 vCPUs, summing to 2.9 h.", "r²SCAN relaxation, 3 runs (spin-polarised): from 5.6 min (23 atoms, 250 k-points, 5 steps) to 37 min (46 atoms, 5×5×5 k-mesh, 6 steps) on 16 vCPUs, summing to 59 min.", "r²SCAN single point with band energies, 2 runs (23 atoms, 250 k-points, spin-polarised): 2.6 min (bands at 92 k-points) and 6.3 min (bands at 14 k-points) on 16 vCPUs.", "r²SCAN single point with density of states (23 atoms, 36 k-points, 288-point k-mesh for the density of states, spin-polarised): 2.3 min on 16 vCPUs (Intel Xeon).", "r²SCAN+SOC single point with density of states (23 atoms, 36 k-points, 288-point k-mesh for the density of states): 34 min on 16 vCPUs (Intel Xeon).", "Together these used 75 vCPU-hours."]}}